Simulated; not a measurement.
{"property": "how strain changes a hop's barrier", "host": "4H-SiC", "formula": "SiC", "defect": "an interstitial Co", "symbol": "Co_i", "method": "Plane-wave PAW DFT, in a supercell of 160 sites with one k-point away from Γ, Gaussian smearing of 0.01 eV and no symmetry, at 0 K and without vibrations, dispersion or spin–orbit coupling. The starts are the lowest form and the highest saddle of the lowest path for long-range travel that a search with elastic bands had found in r²SCAN, without strain and with an older build. r²SCAN relaxed the atoms to 0.005 eV/Å without strain, and to 0.01 at each strain of the series. The saddle, to twice those forces, came from a minimum-mode search that tested its curvature and order once but not its ends, and was mostly followed by relaxations across that mode and our own Newton steps along it. HSE06 and PBEsol each moved the atoms again, without strain. Each method has its own lattice and elastic constants, and its cutoff's middle is 570 eV in r²SCAN, 390 eV in HSE06 and 390 eV in PBEsol. Each relaxed cell was searched for lower electronic states, with an open shell's net spin held. A strained one starts from the unstrained structure and magnetic order, so another form may come lower under strain. Dipoles come from the stress less the perfect supercell's, averaged over the defect's own symmetry. Charged formation energies have Kumagai and Oba's correction, with r²SCAN's static permittivity and its slope in the strain. Their dipoles take the band edge's own slope, in place of the program's estimated offset. A barrier is a plain difference of energies.", "known_error": "This kind missed its check against measurements. The main methods missed five measured migration volumes, all small, by 93% of their mean size on average. Only one was in a host with a gap, germanium, where r²SCAN has the right sign but over twice the size. No saddle's anisotropy was checked. A migration volume can depend on the supercell's size, mostly in oxides and Ge. In r²SCAN a larger supercell changed 13 of 77 migration volumes by over 10% and 0.5 Å³, with a median of 19% among those. Ten of them were among the 32 in oxides, and two among the five in Ge.", "definitions": "Strain and stress are positive in tension. The conventional cell's a lies along x and its b in the plane of x and y, and tensors are listed as xx, yy, zz, yz, xz and xy. The elastic dipole is minus the formation energy's slope in the strain, with the atoms' chemical potentials fixed. The relaxation volume is that energy's slope in the pressure, where 1 Å³ is 6.24 meV/GPa. It's the crystal's change of volume at a fixed number of sites. An atom's listed neighbours are only its nearest, and may leave out bonds that are over about a tenth longer. A charged defect's values depend on where its electrons go, and have the Fermi level tied to the valence band's top unless they name the conduction band. Where a strain splits either edge, dipoles and slopes take its mean. The barrier is the saddle's energy over the lowest form's, which needn't lie beside it, and leaves out the defect's formation. The migration dipole is the saddle's less the mean over the lowest form's orientations, and a positive migration volume means that pressure raises the barrier. Under biaxial strain the crystal is a film on the named plane with a free face, and under uniaxial stress a bar along the named direction with free sides, both by linear elasticity. Slopes are for the printed orientation under each equivalent plane or direction. The series takes at each sign the one that lowers the energy most, as if the defect could turn, and does so for the form and the saddle separately, so it gives the easiest copy of this hop, which needn't be enough for long-range travel. The barrier's slopes hold only while a strain splits the lowest form's orientations by less than kT.", "notes": ["This charge needn't be the stable one at a given Fermi level.", "Without strain, one such path runs only within one plane, or any equivalent one, and the search found none as low that spreads further.", "All the methods share a supercell and k-point that needn't have the host's symmetry. Where an unpaired electron has nearly equal orbitals to choose from, that can pick one or turn the dipole.", "At a biaxial strain of -2% in r²SCAN, the saddle may have changed its form, as an atom moved 0.37 Å.", "At a biaxial strain of -1% in r²SCAN, the saddle may have changed its form, as an atom moved 0.30 Å and its energy is 29 meV higher than the stresses account for."], "host_crystal": {"space_group": "P6_3mc", "a_b_c_Å": {"r²SCAN": [3.078, 3.078, 10.077], "HSE06": [3.073, 3.073, 10.056], "PBEsol": [3.078, 3.078, 10.075]}, "volume_per_atom_Å3": {"r²SCAN": 10.33, "HSE06": 10.28, "PBEsol": 10.33}, "bulk_modulus_GPa": {"r²SCAN": 227, "HSE06": 233, "PBEsol": 222}, "elastic_constants_in_r²SCAN_GPa": {"C11": 525, "C12": 108, "C13": 51, "C33": 573, "C44": 172, "C66": 208}, "band_gap_eV": {"r²SCAN": 2.61, "HSE06": 3.15, "PBEsol": 2.12}, "gap_under_pressure_meV_per_GPa": {"r²SCAN": 2.3, "HSE06": 2.4, "PBEsol": 1.1}}, "lowest_form": {"charge": 1, "net_spin_μB": 2, "structure_in_r²SCAN": {"point_group_within_0.04_Å": "3m", "in_words": "One Co lies between the sites, with 3 C at 2.12 Å, 3 Si at 2.12 Å, 3 C at 2.29 to 2.30 Å and 3 Si at 2.52 Å. The largest moments, in μB, are 1.54 on Co.", "nearest_atoms_Å": ["Co 0.00 0.00 0.00", "C 1.56 0.91 1.09", "C -0.01 -1.81 1.10", "Si -1.68 0.96 -0.88", "C -1.57 0.91 1.10", "Si -0.01 -1.93 -0.88", "Si 1.67 0.97 -0.88", "C 1.54 -0.89 -1.44", "C 0.00 1.79 -1.44", "C -1.55 -0.89 -1.44", "Si 0.00 1.82 1.74", "Si -1.58 -0.91 1.74", "Si 1.58 -0.91 1.74"]}, "Bader_charges_and_volumes_in_r²SCAN": "Co +0.30 e and 8.5 Å³; the perfect host's C -2.89 e and 16.5 Å³; the perfect host's Si +2.89 e and 4.2 Å³", "elastic_dipole_eV": {"r²SCAN": [14.5, 14.5, 5.6, 0.0, 0.0, 0.0], "HSE06": [14.6, 14.6, 5.4, 0.0, 0.0, 0.0], "PBEsol": [13.3, 13.3, 3.9, 0.0, 0.0, 0.0]}, "relaxation_volume_Å3": {"r²SCAN": 8.1, "HSE06": 7.9, "PBEsol": 7.3}, "relaxation_volume_with_the_Fermi_level_at_the_conduction_band_Å3": {"r²SCAN": 8.5, "HSE06": 8.3, "PBEsol": 7.5}}, "saddle": {"charge": 1, "net_spin_μB": 2, "structure_in_r²SCAN": {"point_group_within_0.04_Å": "1", "in_words": "One Co lies between the sites, with 3 C at 1.85 to 1.98 Å and 3 Si at 1.99 to 2.15 Å. The host's other largest moves are Si by 0.45 Å and Si by 0.31 Å. The largest moments, in μB, are 1.32 on Co and 0.17 on C.", "nearest_atoms_Å": ["Co 0.00 0.00 0.00", "C 1.65 0.33 0.77", "C -0.07 -0.65 -1.80", "C -1.77 0.23 0.86", "Si -0.36 -0.87 1.75", "Si 1.65 0.32 -1.27", "Si -1.80 0.29 -1.15"]}, "Bader_charges_and_volumes_in_r²SCAN": "Co -0.11 e and 10.4 Å³", "elastic_dipole_eV": {"r²SCAN": [25.0, 15.4, 20.1, -4.2, -3.6, 2.6], "HSE06": [25.7, 15.1, 20.1, -3.7, -3.4, 2.2], "PBEsol": [22.9, 17.4, 15.7, -5.4, -2.5, 2.4]}, "relaxation_volume_Å3": {"r²SCAN": 14.3, "HSE06": 14.0, "PBEsol": 13.5}, "relaxation_volume_with_the_Fermi_level_at_the_conduction_band_Å3": {"r²SCAN": 14.6, "HSE06": 14.4, "PBEsol": 13.7}}, "hop": {"largest_moves_between_its_ends": "Co by (0.0, -1.8, 0.0) Å", "barrier_eV": {"r²SCAN": 2.01, "HSE06": 2.27, "PBEsol": 1.69}, "migration_dipole_eV": {"r²SCAN": [10.6, 1.0, 14.6, -4.2, -3.6, 2.6], "HSE06": [11.1, 0.5, 14.7, -3.7, -3.4, 2.2], "PBEsol": [9.6, 4.1, 11.9, -5.4, -2.5, 2.4]}, "migration_volume_Å3": {"r²SCAN": 6.2, "HSE06": 6.1, "PBEsol": 6.2}, "slopes_of_the_barrier": {"meV_per_%_of_biaxial_strain": {"(0 0 1)": {"r²SCAN": -90, "HSE06": -87, "PBEsol": -112}}, "meV_per_%_of_strain_under_uniaxial_stress": {"[1 0 0]": {"r²SCAN": -93, "HSE06": -99, "PBEsol": -77}, "[1 1 0]": {"r²SCAN": -34, "HSE06": -25, "PBEsol": -52}, "[0 1 0]": {"r²SCAN": 20, "HSE06": 21, "PBEsol": -2}}}, "classical_rates_with_an_assumed_prefactor_of_1e13_per_s": {"at_400_°C": {"log10_of_hops_per_s": {"r²SCAN": -2.0, "HSE06": -4.0, "PBEsol": 0.4}, "factor_at_1_GPa_of_pressure": {"r²SCAN": 0.51, "HSE06": 0.52, "PBEsol": 0.51}, "range_of_the_methods_in_decades": 4.4}, "at_1000_°C": {"log10_of_hops_per_s": {"r²SCAN": 5.1, "HSE06": 4.0, "PBEsol": 6.3}, "factor_at_1_GPa_of_pressure": {"r²SCAN": 0.7, "HSE06": 0.71, "PBEsol": 0.7}, "range_of_the_methods_in_decades": 2.3}}}, "agreement_of_the_methods": "Each of the defect's volumes and slopes has 3 methods. Of the 9 that aren't close to zero, they differ on the sign of 1 (the uniaxial slope for the barrier on [0 1 0]), and their range is a median 11% of the largest size.", "series_in_r²SCAN": {"hydrostatic_pressure": {"volume_change_%": [-1.5, 0.0, 1.5], "pressure_GPa": [3.51, 0.0, -3.3], "lowest_form": {"mean_distance_from_Co_to_its_6_nearest_C_Å": [2.195, 2.207, 2.218]}, "saddle": {"mean_distance_from_Co_to_its_3_nearest_C_Å": [1.908, 1.916, 1.925]}, "barrier_eV": [2.138, 2.005, 1.876]}, "biaxial_strain_on_(0 0 1)": {"strain_%": [-2.0, -1.0, 0.0, 1.0, 2.0], "stress_GPa": [-13.58, -6.51, 0.0, 5.98, 11.45], "volume_change_per_unit_strain": 1.82, "lowest_form": {"mean_distance_from_Co_to_its_6_nearest_C_Å": [2.181, 2.193, 2.207, 2.22, 2.233]}, "saddle": {"mean_distance_from_Co_to_its_3_nearest_C_Å": [1.93, 1.927, 1.916, 1.923, 1.934]}, "barrier_eV": [1.94, 2.043, 2.005, 1.896, 1.758]}, "uniaxial_stress_along_[1 0 0]_unless_another_is_named": {"strain_%": [-1.0, 0.0, 1.0], "stress_GPa": [-5.12, 0.0, 4.86], "volume_change_per_unit_strain": 0.73, "lowest_form": {"mean_distance_from_Co_to_its_6_nearest_C_Å": [2.201, 2.207, 2.212]}, "saddle": {"direction": ["[0 1 0]", null, "[1 0 0]"], "mean_distance_from_Co_to_its_3_nearest_C_Å": [1.919, 1.916, 1.923]}, "barrier_eV": [1.98, 2.005, 1.908]}}, "run_times": ["r²SCAN relaxation and search for lower states of the perfect supercell, in the DFT code (160 atoms): 89 s on 8 vCPUs (AMD EPYC).", "r²SCAN relaxation and search for lower states, in the DFT code (161 atoms): 306 s on 8 vCPUs (Intel Xeon).", "r²SCAN relaxations and searches for lower states under strain of the perfect supercell, in the DFT code, 4 runs (160 atoms): 114 to 222 s each on 8 vCPUs (AMD EPYC).", "r²SCAN relaxations and searches for lower states under strain, in the DFT code (161 atoms): 3,029 s on 8 vCPUs (Intel Xeon).", "r²SCAN saddle search and search for lower states, in the DFT code (161 atoms): 2,315 s on 8 vCPUs (Intel Xeon).", "r²SCAN saddle searches and searches for lower states under strain, in the DFT code (161 atoms): 4,056 s on 8 vCPUs (AMD EPYC).", "HSE06 relaxation and search for lower states of the perfect supercell, in the DFT code (160 atoms): 23 s on one H100.", "HSE06 relaxation and search for lower states, in the DFT code (161 atoms): 18 s on one H200.", "HSE06 saddle search and search for lower states, in the DFT code (161 atoms): 108 s on one H200.", "PBEsol relaxation and search for lower states of the perfect supercell, in the DFT code (160 atoms): 33 s on 8 vCPUs (AMD EPYC).", "PBEsol relaxation and search for lower states, in the DFT code (161 atoms): 89 s on 8 vCPUs (Intel Xeon).", "PBEsol saddle search and search for lower states, in the DFT code (161 atoms): 99 s on 8 vCPUs (AMD EPYC)."]}